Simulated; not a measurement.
{"formula": "Si3N4", "crystal": "β-Si3N4", "space_group": "P6_3/m", "property": "how much a point defect lowers the lattice thermal conductivity", "of": {"defect": "Zn on Si's site", "site": "6h (0.1754, 0.406, 0.25)", "charge": 0, "unpaired_electrons": 2, "guest's_distance_from_that_site_in_r²SCAN_Å": 0.06, "masses_amu": {"Zn": 65.4, "Si": 28.1}, "1e20_per_cm3_as_percent_of_the_atoms": 0.1}, "series": ["Defects on Si's site in β-Si3N4, at a charge of 0, as scatterers of heat", "Zn on Si's site in β-Si3N4, at each charge, as a scatterer of heat", "Zn on Si's site in different crystals, at a charge of 0, as a scatterer of heat"], "method": {"programs": "VASP 6.6.1 for the forces, phono3py 4.13 for three-phonon scattering and the Boltzmann equation, FourPhonon 1.3 for four-phonon scattering, and our own scripts for the sum over the three lowest branches, isotope scattering (by Tamura's formula), relaxations, force constants and T-matrix", "steps": ["The defect's spin and starting structure were taken from a separate search of ours in VASP, among several structures. By that search's energies in r²SCAN, set against HSE06's band edges, this is its stable charge for Fermi levels from 0 to 1.04 eV above the valence-band top, in a gap of 5.77 eV.", "It was relaxed in r²SCAN in supercells of 84 and 210 sites, and from r²SCAN's structure in HSE06 and in PBEsol in 84, each at that method's own lattice constants, with its spin held. Its distances and stretching constants are given for the large supercell in r²SCAN, and for the small one in the other two. ", "In each of those, force constants were calculated for the guest and its first neighbours, and for any far-moved or spin-bearing atoms and their neighbours, by moves of ±0.02 Å, with symmetry used for equivalent atoms. In r²SCAN's small supercell that was done for the nearest 17 atoms, out to about the second neighbours, and every method takes the outer ones' part from there. HSE06 and PBEsol take the change from the small supercell to the large one from r²SCAN. Further out, to about 9 Å, the change in the force constants comes from the defect's strain and the pure crystal's third-order constants.", "Each phonon's rate of scattering is the T-matrix's, which holds to all orders for one defect in an endless crystal (after Mingo and others, 2010). It's averaged over the defect's orientations, multiplied by the concentration, and added to the phonon's other rates. A rate that is given for a frequency is a weighted mean over the phonons within about 12% of it, each scaled to it as the fourth power (or within about 20% and as the square, for the pure crystal's). So near a sharp resonance it can be far from the rate at that very frequency. Mass and bonds interfere, so their separate parts don't add up to the whole. A resonance here is a frequency at which one scattering channel's phase shift rises through an odd multiple of π/2, where that channel scatters as strongly as it can. It may be sharp or very broad, and is counted only if the shift goes on by at least 0.1π before it falls back. The shifts are found with the crystal's spectrum smoothed over about 0.2% of its highest frequency, so a resonance that needs a sharper feature of that spectrum, such as a flat band's edge, isn't counted. In 200 tests on coarser grids of frequencies and wavevectors, 96% gave the same result within 3%. In the others the lowest resonance moved by up to 60%, or was found on only one grid.", "The pure crystal was relaxed in each method, at 0 K and with no thermal expansion. HSE06's was relaxed in r²SCAN with the hybrid's change in the forces and stress added, as found in a supercell of 84 atoms.", "Its harmonic force constants come from moving each atom by ±0.02 Å, in r²SCAN in a supercell of 210 atoms. HSE06's and PBEsol's are those, plus the method's own difference from r²SCAN in 84 atoms. Each supercell has one k-point, away from Γ, and a cutoff of 420 eV. The dipoles' long-range part has VASP's Born charges in PBEsol, and the electronic permittivity in r²SCAN from our DFT code. It's multiplied by 1.01 in HSE06 and 0.93 in PBEsol, as fitted to their distant force constants.", "Its third- and fourth-order constants were fitted to the forces in small, randomly shaken supercells, in r²SCAN and in PBEsol. HSE06 has no fit of its own. It takes r²SCAN's, with the third order multiplied by 1.01, the ratio of the two methods' cubic forces in one shaken supercell.", "The conductivity is the lattice's alone, with three-phonon, four-phonon and natural isotope scattering, and is a mean over directions unless one is named. Relaxation times were summed over a mesh of 1,701 wavevectors, except in the three lowest branches, which our own script summed over 6,000 distinct ones that crowd towards Γ. There the three- and four-phonon rates are interpolated, with the three-phonon ones near Γ calculated on meshes two and four times as fine. For longer waves than were calculated, both are taken to fall as the square of the frequency. What the full solution of the Boltzmann equation adds to the relaxation times' result was taken from a mesh of 275 wavevectors, and the tunnelling between branches was added."], "known_error": "This method missed our pass mark against measurements at 300 K. For 11 impurities that give few free carriers, r²SCAN's added thermal resistivity is typically off by a factor of 1.6, either way, where the mark was 1.5. The worst three are off by 2.5 to 3, and the conductivity itself typically by 22%. Of 21 pairs of their samples that differ clearly, 15 are in the right order. A twelfth impurity gave no result. The change in the force constants is cut off beyond the nearest atoms, in every method alike. Against r²SCAN's own forces for a frozen sound wave, on ten dopants, that put the bonds' part of the scattering off by about 10% in the middle of the acoustic band, and by a typical factor of 1.5 (2.7 at worst) at the lowest frequencies tested, either way. Against published calculations of 12 defects, r²SCAN's added resistivity is within 40% for nine. For three shallow dopants it's about two to four times smaller than theirs, which we haven't explained."}, "results": {"r²SCAN": {"mean_conductivity_at_300_K_W_per_m_K": {"pure": 208, "1e17 per cm³": 207, "1e18 per cm³": 198, "1e19 per cm³": 151, "1e20 per cm³": 71.2, "1e21 per cm³": 28.2}, "defects_per_cm3_that_lower_it_by": {"a tenth": 2.4e+18, "half": 3.7e+19}, "with_1e20_defects_per_cm3": {"fall_at_300_K_percent": 66, "added_thermal_resistivity_at_300_K_m_K_per_kW": 9.2, "conductivity_at_300_K_with_part_of_the_scattering_W_per_m_K": {"the change of mass alone": 137, "the change of the bonds alone": 88.8}, "other_conductivities_W_per_m_K": {"across c, at 300 K": {"pure": 143, "with_defects": 56.0}, "along c, at 300 K": {"pure": 337, "with_defects": 102}, "at 200 K": {"pure": 395, "with_defects": 103}, "at 400 K": {"pure": 137, "with_defects": 56.6}, "at 600 K": {"pure": 80.8, "with_defects": 41.7}, "with boundaries that limit free paths to 20 nm, at 300 K": {"pure": 25.1, "with_defects": 15.5}, "with boundaries that limit free paths to 100 nm, at 300 K": {"pure": 66.8, "with_defects": 26.2}, "with boundaries that limit free paths to 1000 nm, at 300 K": {"pure": 143, "with_defects": 40.1}}, "below_which_half_of_the_heat_is_carried_by_relaxation_times_at_300_K": {"frequency_THz": {"pure": 5.0}, "free_path_nm": {"pure": 260}}, "mean_scattering_rates_of_phonons_at_300_K_per_ns": {"2 THz": {"by_the_defects": 3.4, "by_their_mass_alone": 0.25, "by_their_bonds_alone": 2.2, "in_the_pure_crystal": 5.8}, "3 THz": {"by_the_defects": 68, "by_their_mass_alone": 2.0, "by_their_bonds_alone": 28, "in_the_pure_crystal": 13}, "4 THz": {"by_the_defects": 240, "by_their_mass_alone": 5.9, "by_their_bonds_alone": 37, "in_the_pure_crystal": 17}, "6 THz": {"by_the_defects": 220, "by_their_mass_alone": 58, "by_their_bonds_alone": 220, "in_the_pure_crystal": 37}, "8 THz": {"by_the_defects": 210, "by_their_mass_alone": 65, "by_their_bonds_alone": 210, "in_the_pure_crystal": 52}, "12 THz": {"by_the_defects": 170, "by_their_mass_alone": 45, "by_their_bonds_alone": 150, "in_the_pure_crystal": 86}}}, "lowest_resonance": {"frequency_THz": 4.2}, "the_guest's_neighbours": [{"to": "2 N", "distance_Å": 1.9, "stretching_constant_eV_per_Å2": 11.7}, {"to": "1 N", "distance_Å": 1.93, "stretching_constant_eV_per_Å2": 8.3}, {"to": "1 N", "distance_Å": 1.95, "stretching_constant_eV_per_Å2": 7.6}], "Si's_neighbours_in_the_pure_crystal": [{"to": "4 N", "distance_Å": 1.73, "stretching_constant_eV_per_Å2": 15.8}], "principal_stiffnesses_against_moving_that_atom_alone_eV_per_Å2": {"Zn": [10.4, 15.6, 20.9], "Si in the pure crystal": [33.6, 36.5, 38.8]}}, "HSE06": {"mean_conductivity_at_300_K_W_per_m_K": {"pure": 207, "1e17 per cm³": 206, "1e18 per cm³": 197, "1e19 per cm³": 150, "1e20 per cm³": 70.3, "1e21 per cm³": 27.8}, "defects_per_cm3_that_lower_it_by": {"a tenth": 2.3e+18, "half": 3.6e+19}, "with_1e20_defects_per_cm3": {"fall_at_300_K_percent": 66, "added_thermal_resistivity_at_300_K_m_K_per_kW": 9.4, "conductivity_at_300_K_with_part_of_the_scattering_W_per_m_K": {"the change of mass alone": 136, "the change of the bonds alone": 86.5}, "other_conductivities_W_per_m_K": {"across c, at 300 K": {"pure": 143, "with_defects": 55.2}, "along c, at 300 K": {"pure": 336, "with_defects": 101}, "at 200 K": {"pure": 391, "with_defects": 101}, "at 400 K": {"pure": 137, "with_defects": 56.2}, "at 600 K": {"pure": 81.0, "with_defects": 41.5}, "with boundaries that limit free paths to 20 nm, at 300 K": {"pure": 25.3, "with_defects": 15.8}, "with boundaries that limit free paths to 100 nm, at 300 K": {"pure": 67.2, "with_defects": 26.5}, "with boundaries that limit free paths to 1000 nm, at 300 K": {"pure": 143, "with_defects": 40.0}}, "below_which_half_of_the_heat_is_carried_by_relaxation_times_at_300_K": {"frequency_THz": {"pure": 5.0}, "free_path_nm": {"pure": 260}}, "mean_scattering_rates_of_phonons_at_300_K_per_ns": {"2 THz": {"by_the_defects": 3.6, "by_their_mass_alone": 0.25, "by_their_bonds_alone": 2.2, "in_the_pure_crystal": 6.0}, "3 THz": {"by_the_defects": 77, "by_their_mass_alone": 2.0, "by_their_bonds_alone": 28, "in_the_pure_crystal": 13}, "4 THz": {"by_the_defects": 310, "by_their_mass_alone": 5.9, "by_their_bonds_alone": 44, "in_the_pure_crystal": 17}, "6 THz": {"by_the_defects": 210, "by_their_mass_alone": 58, "by_their_bonds_alone": 260, "in_the_pure_crystal": 37}, "8 THz": {"by_the_defects": 200, "by_their_mass_alone": 64, "by_their_bonds_alone": 200, "in_the_pure_crystal": 53}, "12 THz": {"by_the_defects": 170, "by_their_mass_alone": 44, "by_their_bonds_alone": 160, "in_the_pure_crystal": 86}}}, "lowest_resonance": {"frequency_THz": 4.1}, "the_guest's_neighbours": [{"to": "2 N", "distance_Å": 1.89, "stretching_constant_eV_per_Å2": 12.0}, {"to": "1 N", "distance_Å": 1.95, "stretching_constant_eV_per_Å2": 7.9}, {"to": "1 N", "distance_Å": 1.99, "stretching_constant_eV_per_Å2": 5.6}], "Si's_neighbours_in_the_pure_crystal": [{"to": "4 N", "distance_Å": 1.73, "stretching_constant_eV_per_Å2": 16.1}], "principal_stiffnesses_against_moving_that_atom_alone_eV_per_Å2": {"Zn": [9.6, 14.9, 21.9], "Si in the pure crystal": [33.9, 37.0, 39.3]}}, "PBEsol": {"mean_conductivity_at_300_K_W_per_m_K": {"pure": 165, "1e17 per cm³": 164, "1e18 per cm³": 158, "1e19 per cm³": 121, "1e20 per cm³": 56.9, "1e21 per cm³": 21.8}, "defects_per_cm3_that_lower_it_by": {"a tenth": 2.6e+18, "half": 3.8e+19}, "with_1e20_defects_per_cm3": {"fall_at_300_K_percent": 65, "added_thermal_resistivity_at_300_K_m_K_per_kW": 12, "conductivity_at_300_K_with_part_of_the_scattering_W_per_m_K": {"the change of mass alone": 113, "the change of the bonds alone": 68.7}, "other_conductivities_W_per_m_K": {"across c, at 300 K": {"pure": 113, "with_defects": 44.1}, "along c, at 300 K": {"pure": 267, "with_defects": 82.5}, "at 200 K": {"pure": 306, "with_defects": 78.9}, "at 400 K": {"pure": 110, "with_defects": 46.0}, "at 600 K": {"pure": 65.5, "with_defects": 34.2}, "with boundaries that limit free paths to 20 nm, at 300 K": {"pure": 23.3, "with_defects": 14.3}, "with boundaries that limit free paths to 100 nm, at 300 K": {"pure": 59.0, "with_defects": 23.4}, "with boundaries that limit free paths to 1000 nm, at 300 K": {"pure": 118, "with_defects": 34.6}}, "below_which_half_of_the_heat_is_carried_by_relaxation_times_at_300_K": {"frequency_THz": {"pure": 4.9}, "free_path_nm": {"pure": 210}}, "mean_scattering_rates_of_phonons_at_300_K_per_ns": {"2 THz": {"by_the_defects": 7.2, "by_their_mass_alone": 0.31, "by_their_bonds_alone": 4.7, "in_the_pure_crystal": 7.8}, "3 THz": {"by_the_defects": 110, "by_their_mass_alone": 2.2, "by_their_bonds_alone": 45, "in_the_pure_crystal": 17}, "4 THz": {"by_the_defects": 290, "by_their_mass_alone": 6.6, "by_their_bonds_alone": 57, "in_the_pure_crystal": 21}, "6 THz": {"by_the_defects": 250, "by_their_mass_alone": 61, "by_their_bonds_alone": 270, "in_the_pure_crystal": 45}, "8 THz": {"by_the_defects": 210, "by_their_mass_alone": 54, "by_their_bonds_alone": 200, "in_the_pure_crystal": 66}, "12 THz": {"by_the_defects": 160, "by_their_mass_alone": 43, "by_their_bonds_alone": 140, "in_the_pure_crystal": 110}}}, "lowest_resonance": {"frequency_THz": 4.0}, "the_guest's_neighbours": [{"to": "2 N", "distance_Å": 1.89, "stretching_constant_eV_per_Å2": 10.9}, {"to": "2 N", "distance_Å": 1.93, "stretching_constant_eV_per_Å2": 8.1}], "Si's_neighbours_in_the_pure_crystal": [{"to": "4 N", "distance_Å": 1.74, "stretching_constant_eV_per_Å2": 15.6}], "principal_stiffnesses_against_moving_that_atom_alone_eV_per_Å2": {"Zn": [10.8, 15.7, 18.8], "Si in the pure crystal": [31.8, 35.1, 37.2]}}}, "agreement": "At 300 K, 1e20 of these defects per cm³ lower the mean conductivity by 66% in r²SCAN, 66% in HSE06 and 65% in PBEsol. So the methods roughly agree on the added resistivity, whose largest value is 1.25 times the smallest. Beside that of the Si that it replaces, the guest's mean stiffness is 57% lower in r²SCAN, 58% lower in HSE06 and 57% lower in PBEsol. In every method the change of the bonds alone scatters more than that of mass. The lowest resonance is at 4.2 THz in r²SCAN, 4.1 THz in HSE06 and 4.0 THz in PBEsol.", "structure": {"host": {"cell_in_Å": {"r²SCAN": {"a": 7.605, "c": 2.906}, "HSE06": {"a": 7.598, "c": 2.902}, "PBEsol": {"a": 7.626, "c": 2.911}}, "sites_in_r²SCAN": [["Si", "6h", 0.1754, 0.406, 0.25], ["N", "2c", 0.3333, 0.6667, 0.25], ["N", "6h", 0.3303, 0.299, 0.25]], "starting_structure": "a measured one from the Crystallography Open Database"}, "the_guest's_place_in_r²SCAN_as_fractions_of_the_cell": [0.166, 0.401, 0.25], "nearby_atoms_in_r²SCAN_in_Å_from_the_guest_with_x_along_a_and_y_in_the_plane_of_a_and_b": [["Zn", 0.0, 0.0, 0.0], ["N", -0.85, -0.51, 1.61], ["N", -0.85, -0.51, -1.61], ["N", 1.81, -0.68, 0.0], ["N", 0.29, 1.93, 0.0], ["Si", 0.04, 0.0, -2.92], ["Si", 0.04, 0.0, 2.92], ["Si", -2.2, -1.5, 1.48], ["Si", -2.19, -1.5, -1.48], ["Si", -1.18, 2.85, 0.0], ["N", -2.53, 1.77, 0.0], ["Si", 2.5, -1.14, 1.47], ["Si", 2.5, -1.14, -1.47], ["Si", 1.92, 2.5, 0.0], ["N", -2.16, -2.43, 0.0], ["N", 0.26, 1.75, -2.85], ["N", 0.26, 1.75, 2.85]]}, "notes": {"on all the methods": ["These values are for this defect alone, spread at random, with no clusters or precipitates. The higher concentrations may be far more than the crystal can dissolve.", "Scattering by the defect's spin, or by its hopping between equivalent distortions, is left out.", "In r²SCAN the defect has less symmetry in the small supercell than in the large one. So where HSE06 and PBEsol split neighbours or stiffnesses that are alike in r²SCAN, that's probably their small supercell's doing.", "Spin–orbit coupling is left out.", "In r²SCAN, the added resistivity at 1e20 per cm³ changes by 1.4% without the finest mesh of wavevectors, by relaxation times, and by 4.8% if the second neighbours' own force constants come from the strain alone.", "Our conductivity of pure β-Si3N4 is about twice the measured one in r²SCAN and HSE06, and 1.5 times in PBEsol. Li and others (1999) found 69 W/(m K) across c and 180 along it, in single grains of a ceramic, and Tatsumi, Togo and Tanaka (arXiv:1612.08480), who quote that, calculated nearly the same. We haven't explained the gap, though fresh force constants in PBEsol gave our own value again within 5%. So our conductivities, and the shares by which defects lower them, may be much too high.", "The pure crystal's own force constants and scattering rates were calculated once beforehand, in 600 core-hours, which the runs below leave out."], "on r²SCAN": ["Its highest filled level lies only 0.23 eV below the lowest empty one of that spin. The force constants are sensitive to that gap, and phonons may also scatter by exciting the electrons, which is left out."], "on PBEsol": ["Its highest filled level lies only 0.13 eV below the lowest empty one of that spin. The force constants are sensitive to that gap, and phonons may also scatter by exciting the electrons, which is left out."]}, "run_times": ["r²SCAN relaxation in VASP (84 atoms): 715 s on 16 vCPUs (Intel Xeon).", "r²SCAN force constants in VASP, 6 runs (84 atoms): 1,274 to 3,280 s each on 16 vCPUs (AMD EPYC, Intel Xeon).", "the change in the force constants, and the supercell's stability, 4 runs: 2 to 3 s each on 4 vCPUs (AMD EPYC, Intel Xeon).", "r²SCAN relaxation in VASP, 2 runs (210 atoms): 769 to 5,137 s each on 32 vCPUs (AMD EPYC).", "r²SCAN force constants in VASP, 6 runs (210 atoms): 2,212 to 4,073 s each on 32 vCPUs (AMD EPYC, Intel Xeon).", "the T-matrix, and the Boltzmann equation in phono3py, 3 runs: 134 to 215 s each on 16 vCPUs (AMD EPYC, Intel Xeon).", "the scattering's phase shifts, for any resonances, 3 runs: 60 to 88 s each on 16 vCPUs (AMD EPYC).", "HSE06 relaxation in VASP (84 atoms): 1,082 s on 32 vCPUs (AMD EPYC).", "HSE06 single point, with the orbitals' phases, in VASP (84 atoms): 496 s on 32 vCPUs (AMD EPYC).", "HSE06 force constants in VASP, 5 runs (84 atoms): 1,341 to 4,232 s each on 32 vCPUs (AMD EPYC, Intel Xeon).", "PBEsol relaxation in VASP (84 atoms): 1,245 s on 16 vCPUs (AMD EPYC).", "PBEsol force constants in VASP (84 atoms): 2,971 s on 16 vCPUs (AMD EPYC)."]}